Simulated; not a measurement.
{"formula": "Ru4Al3B2", "space_group": "P4/mmm", "property": "plasma frequency and Fermi velocity", "method": {"name": "r²SCAN", "program": "The DFT code and BoltzTraP2 26.3.1", "known_error": "In our tests on 28 metals, its plasma frequencies missed the measured ones by 13% in the median and were mostly too high, most of all in the magnets Fe and FeSn, at 1.7 and 2.6 times the measured."}, "notes": ["BoltzTraP2 interpolated the bands from 270 irreducible k-points. The sums over the Fermi surface are at 300 K, without spin–orbit coupling. The plasma frequency is Drude's, unscreened. All electrons are taken to have one mean free path λ, which isn't calculated. Correlations that make electrons heavier are left out."], "values": {"plasma_frequency_eV": 3.31, "rms_fermi_velocity_1e5_m_per_s": 4.5, "resistivity_times_mean_free_path_1e-16_ohm_m2": 22.2, "lowest_plasma_frequency_eV": 2.79, "highest_plasma_frequency_eV": 4.15, "resistivity_times_mean_free_path_along_best_axis_1e-16_ohm_m2": 13.9, "resistivity_times_mean_free_path_along_worst_axis_1e-16_ohm_m2": 31.5}, "structure": {"cell": {"a": 8.483, "c": 2.926}, "sites": [["Ru", "4j", 0.3239, 0.3239, 0], ["Ru", "4l", 0.2551, 0, 0], ["Al", "1b", 0, 0, 0.5], ["Al", "1d", 0.5, 0.5, 0.5], ["Al", "4o", 0.1536, 0.5, 0.5], ["B", "4k", 0.1941, 0.1941, 0.5]], "relaxed_in": "r²SCAN", "starting_structure": "a calculated one from the Materials Project"}, "ground_state": {"method": "r²SCAN", "program": "dft", "energy_above_hull_meV_per_atom": 0, "magnetic_order": "none"}, "notes_on_the_results": {"notes": ["The plasma frequency is 2.79 eV in the ab plane and 4.15 along c, with a root mean square of 3.31.", "The resistivity times λ is 31.5 × 10⁻¹⁶ Ω m² in the ab plane and 13.9 along c, with a harmonic mean of 22.2."]}, "run_times": {"this_property": ["r²SCAN single point with band energies, 5 runs (18 atoms, 224 k-points): from 7 s (bands at 54 k-points) to 23 s (bands at 270 k-points) on 16 vCPUs (AMD EPYC), summing to 76 s.", "BoltzTraP2, band interpolation and Boltzmann transport, 3 runs (18 atoms, 9 bands): from 4 s (54 irreducible k-points) to 4 s (270 irreducible k-points) on 4 vCPUs (Intel Xeon), summing to 12 s.", "Together these used 21 vCPU-minutes."]}}